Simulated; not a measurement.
{"formula": "Cs2BaBe2F8", "space_group": "R-3m", "property": "refractive index and optical absorption", "method": {"name": "r²SCAN by independent particles, moved to HSE06's gap, without excitons, local fields, phonons or spin–orbit coupling", "program": "dft", "known_error": "In our tests on 54 crystals with direct gaps over 1.2 eV, it missed the refractive index measured below the gap by 3% on average, while Abbe numbers were about a quarter too high, and absorption near the edge was often only half the measured."}, "notes": ["The onsets rest on HSE06's gap, which is too narrow in such halides, and leave out excitons, which lower a real edge and so take back part of that error. In our tests on five, that gap lay from 1.5 eV under the measured edge of absorption to 0.3 above it.", "The remaining notes are on the crystal's structure and ground state.", "The gap of a halide in r²SCAN is typically 25 to 35% too narrow, by our tests."], "structure": {"cell": {"a": 5.693, "c": 23.122}, "sites": [["Cs", "6c", 0, 0, 0.2046], ["Ba", "3a", 0, 0, 0], ["Be", "6c", 0, 0, 0.397], ["F", "6c", 0, 0, 0.3305], ["F", "18h", 0.1494, 0.8506, 0.5805]], "relaxed_in": "r²SCAN", "starting_structure": "a calculated one, made by putting other elements into a structure from the Materials Project or the Crystallography Open Database and relaxing it with the learned potential PET-OMat"}, "values": {"refractive_index_at_long_wavelengths": 1.48, "electronic_permittivity": 2.19, "refractive_index_at_589_nm": 1.49, "birefringence_at_long_wavelengths": 0.001, "birefringence_at_589_nm": 0.001, "abbe_number": 99, "onset_of_direct_absorption_at_1_per_μm_eV": 9.53, "onset_above_band_gap_eV": 0.08, "onset_of_direct_absorption_at_10_per_μm_eV": 10.3, "direct_absorption_at_589_nm_per_μm": 0, "efficiency_of_an_ideal_solar_cell_0.5_μm_thick_by_direct_absorption_percent": 0.0}, "ground_state": {"method": "r²SCAN", "program": "dft", "energy_above_hull_meV_per_atom": 22, "magnetic_order": "none"}, "notes_on_the_results": {"notes": ["Every transition is moved up by 1.27 eV, which makes the least direct gap 9.49 eV, as in HSE06. The band gap in HSE06 is 9.45 eV, and without phonons nothing is absorbed between the two.", "The transition across r²SCAN's least direct gap, at Γ, is allowed: its Kane energy 2|p|²/m is 2.37 eV, as a mean over polarisations (3.6 across c and 0.00 along c). That is summed over the 2 transitions within about 0.03 eV of the lowest.", "Some polarisation reaches 1 per μm at 9.51 eV, and at 9.77 eV all of them do, a spread of 0.26 eV. By axis, it is first reached at 9.51 eV across c and 9.77 eV along c.", "Up to 16 eV, the mean ε₂, smoothed by 0.1 eV, has peaks of 2.1 at 12.8 eV and 3.8 at 15.6 eV."]}, "run_times": {"this_property": ["HSE06 single point with band energies (13 atoms, 25 k-points, bands at 4 k-points): 9 s on 16 vCPUs (Intel Xeon).", "r²SCAN single point with independent-particle optics (13 atoms, 108 k-points, 103 bands, k·p interpolation between the k-points): 25 s on 4 vCPUs (Intel Xeon).", "r²SCAN single point with independent-particle optics (13 atoms, 108 k-points, 1 k-point for the optics, 41 empty bands): 10 s on 4 vCPUs (Intel Xeon).", "Together these used 4.7 vCPU-minutes."]}}